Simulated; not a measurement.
{"series": "MoI3* → MoI2* + I*, on the clean faces of conductors", "what_changes": "the face", "about": "These values are gathered from the members' own records, and the series may have further members that aren't given here. A pair of members is compared in the methods that have both. The methods disagree on it if two put it in opposite orders, each by more than any stated margin, and it's otherwise too close to tell if one is within that margin. Signs are counted likewise. A percentage is null where the mean size is within the margin. Agreement between methods doesn't show that they're right.", "quantities": [{"quantity": "the reaction's energy, in eV", "methods_and_checks": ["Plane-wave PAW DFT. rev-vdW-DF2 made the structures and vibrations, from starts that learned potentials proposed, and r²SCAN+rVV10, optB88-vdW and RPBE are single points on those structures. optB88-vdW is close kin to rev-vdW-DF2, so their agreement shows little, and RPBE has no dispersion, so it binds large fragments too weakly. A star marks what is adsorbed. Each fragment is alone in its cell on a clean face, where a film that grows is crowded and rough. Energies are electronic, with no zero-point energy unless they say so. Against 9 binding energies of H, O and small molecules on Ru, Rh and Ir, derived from measurements, the mean absolute error was 0.33 eV (29% of the mean size) in rev-vdW-DF2, 0.49 (43%) in r²SCAN+rVV10, 0.33 (29%) in optB88-vdW and 0.29 (25%) in RPBE. In rev-vdW-DF2, all of them were too strong. RPBE's error is mostly that of NH₃ and two alkanes, which it binds too weakly or not at all. In rev-vdW-DF2, 7 differences between them of over 0.2 eV (0.61 on average) were 25% off, and 100% had the right sign. So rev-vdW-DF2 missed our pass mark (0.2 eV and 25%, with differences under 50% off and 85% right in sign). Trends between faces are barely tested. No measured case had a halogen, a precursor or a large ligand, or was on Mo or a compound. In all 26 whole reactions that were checked against tabulated enthalpies (of metal halides, carbonyls and RuO₄), all four methods put the way from the gaseous precursor to the film too far uphill, by a mean 1.6 to 1.9 eV a molecule (47% to 57% of the mean size). Their spread doesn't show this error, and how it's shared among the steps is unknown."], "members": [{"member": "Mo(110)", "note": "MoI3* is 0.79 eV higher in rev-vdW-DF2 in the lowest pose found with no bond past the usual limit. ", "rev-vdW-DF2": -0.34, "r²SCAN+rVV10": -0.31, "optB88-vdW": -0.36, "RPBE": -0.42}, {"member": "Mo(111)", "rev-vdW-DF2": 0.02, "r²SCAN+rVV10": 0.0, "optB88-vdW": -0.01, "RPBE": -0.07}, {"member": "Mo(321)", "note": "MoI3* is 0.21 eV higher in rev-vdW-DF2 in the lowest pose found with no bond past the usual limit.", "rev-vdW-DF2": -0.2, "r²SCAN+rVV10": -0.26, "optB88-vdW": -0.14, "RPBE": -0.25}, {"member": "Mo₃Si(110)", "rev-vdW-DF2": 0.12, "r²SCAN+rVV10": 0.13, "optB88-vdW": 0.12, "RPBE": -0.01}, {"member": "Mo₅Si₃(110)", "rev-vdW-DF2": -0.49, "r²SCAN+rVV10": -0.56, "optB88-vdW": -0.47, "RPBE": -0.35}, {"member": "hexagonal MoSi₂(10-11)", "note": "MoI3* moves an atom of the slab by 1.04 Å, so it doesn't simply lie on the face as that was cut. I* moves an atom of the slab by 0.85 Å, so it doesn't simply lie on the face as that was cut.", "rev-vdW-DF2": -0.41, "r²SCAN+rVV10": -0.45, "optB88-vdW": -0.37, "RPBE": -0.53}, {"member": "tetragonal MoSi₂(110)", "rev-vdW-DF2": 0.29, "r²SCAN+rVV10": 0.29, "optB88-vdW": 0.26, "RPBE": 0.21}, {"member": "tetragonal MoSi₂(112)", "rev-vdW-DF2": -0.24, "r²SCAN+rVV10": -0.33, "optB88-vdW": -0.26, "RPBE": -0.44}, {"member": "β-Mo₂N(001)", "note": "MoI2* had the program's warning on its electronic state: density in vacuum.", "rev-vdW-DF2": -0.95, "r²SCAN+rVV10": -0.99, "optB88-vdW": -0.93, "RPBE": -0.99}], "agreement": {"margin": 0.05, "all methods but RPBE": {"on_each_member's_sign": {"agree": 8, "disagree": 0, "too_close_to_tell": 1}, "on_each_pair's_order": {"agree": 32, "disagree": 0, "too_close_to_tell": 4}}, "all methods": {"on_each_member's_sign": {"agree": 7, "disagree": 0, "too_close_to_tell": 2}, "on_each_pair's_order": {"agree": 29, "disagree": 3, "too_close_to_tell": 4}}, "r²SCAN+rVV10 against rev-vdW-DF2": {"on_each_member's_sign": {"agree": 8, "disagree": 0, "too_close_to_tell": 1}, "on_each_pair's_order": {"agree": 33, "disagree": 0, "too_close_to_tell": 3}, "mean_difference": -0.0311, "mean_absolute_difference_as_percent_of_the_mean_size": 11.8, "mean_absolute_difference_in_changes_between_members_as_percent_of_their_mean_size": 11.0}, "optB88-vdW against rev-vdW-DF2": {"on_each_member's_sign": {"agree": 8, "disagree": 0, "too_close_to_tell": 1}, "on_each_pair's_order": {"agree": 34, "disagree": 0, "too_close_to_tell": 2}, "mean_difference": 0.00444, "mean_absolute_difference_as_percent_of_the_mean_size": 7.8, "mean_absolute_difference_in_changes_between_members_as_percent_of_their_mean_size": 8.9}, "RPBE against rev-vdW-DF2": {"on_each_member's_sign": {"agree": 7, "disagree": 0, "too_close_to_tell": 2}, "on_each_pair's_order": {"agree": 31, "disagree": 3, "too_close_to_tell": 2}, "mean_difference": -0.0722, "mean_absolute_difference_as_percent_of_the_mean_size": 30.4, "mean_absolute_difference_in_changes_between_members_as_percent_of_their_mean_size": 22.8}}}, {"quantity": "the barrier, as the rise from the reactants to the highest of them, the top and the products, in eV", "methods_and_checks": ["Plane-wave PAW DFT. rev-vdW-DF2 made the structures and vibrations, from starts that learned potentials proposed, and r²SCAN+rVV10, optB88-vdW and RPBE are single points on those structures. optB88-vdW is close kin to rev-vdW-DF2, so their agreement shows little, and RPBE has no dispersion, so it binds large fragments too weakly. A star marks what is adsorbed. Each fragment is alone in its cell on a clean face, where a film that grows is crowded and rough. Energies are electronic, with no zero-point energy unless they say so. Against 15 barriers of small molecules on Ru, Rh, Ir and NiAl, derived from measurements (three are those of functionals that match molecular beams, one of them RPBE), the mean absolute error was 0.41 eV (46% of the mean size) in rev-vdW-DF2, 0.50 (55%) in r²SCAN+rVV10, 0.35 (39%) in optB88-vdW and 0.16 (18%) in RPBE. On average rev-vdW-DF2 put the 7 from the gas 0.56 eV (77%) too low, the 5 splittings on the surface 0.29 eV (31%) too low and the 3 recombinations 0.28 eV (22%) too high. In rev-vdW-DF2, 29 differences between them of over 0.2 eV (0.87 on average) were 58% off, and 86% had the right sign. So rev-vdW-DF2 missed our pass mark (0.2 eV and 25%, with differences under 50% off and 85% right in sign). RPBE met it. Trends between faces are barely tested. No measured case had a halogen, a precursor or a large ligand, or was on Mo or a silicide. In all 26 whole reactions that were checked against tabulated enthalpies (of metal halides, carbonyls and RuO₄), all four methods put the way from the gaseous precursor to the film too far uphill, by a mean 1.6 to 1.9 eV a molecule (47% to 57% of the mean size). Their spread doesn't show this error, and how it's shared among the steps is unknown."], "members": [{"member": "Mo(110)", "note": "The Mo–I distance is already 3.44 Å in the minimum before this saddle, as such a bond is stretched in the reactant too. MoI3* is 0.79 eV higher in rev-vdW-DF2 in the lowest pose found with no bond past the usual limit. ", "rev-vdW-DF2": 0.14, "r²SCAN+rVV10": 0.17, "optB88-vdW": 0.13, "RPBE": 0.14}, {"member": "Mo(111)", "rev-vdW-DF2": 0.34, "r²SCAN+rVV10": 0.43, "optB88-vdW": 0.32, "RPBE": 0.35}, {"member": "Mo(321)", "note": "The Mo–I distance is already 3.47 Å in the minimum before this saddle, as such a bond is stretched in the reactant too. MoI3* is 0.21 eV higher in rev-vdW-DF2 in the lowest pose found with no bond past the usual limit.", "rev-vdW-DF2": 0.05, "r²SCAN+rVV10": 0.06, "optB88-vdW": 0.05, "RPBE": 0.03}, {"member": "Mo₃Si(110)", "rev-vdW-DF2": 0.26, "r²SCAN+rVV10": 0.29, "optB88-vdW": 0.23, "RPBE": 0.2}, {"member": "Mo₅Si₃(110)", "rev-vdW-DF2": 0.33, "r²SCAN+rVV10": 0.3, "optB88-vdW": 0.35, "RPBE": 0.38}, {"member": "hexagonal MoSi₂(10-11)", "note": "On the lowest proposed path DFT found no saddle, and its start relaxed straight to the products. MoI3* moves an atom of the slab by 1.04 Å, so it doesn't simply lie on the face as that was cut. I* moves an atom of the slab by 0.85 Å, so it doesn't simply lie on the face as that was cut. The top moves an atom of the slab by 0.89 Å, so it doesn't simply lie on the face as that was cut.", "rev-vdW-DF2": 0.0, "r²SCAN+rVV10": 0.13, "optB88-vdW": 0.0, "RPBE": 0.0}, {"member": "tetragonal MoSi₂(110)", "note": "On a rigid slab the saddle has no imaginary mode, so its lowest one is left out of the rates.", "rev-vdW-DF2": 0.56, "r²SCAN+rVV10": 0.56, "optB88-vdW": 0.57, "RPBE": 0.57}, {"member": "tetragonal MoSi₂(112)", "rev-vdW-DF2": 0.01, "r²SCAN+rVV10": 0.0, "optB88-vdW": 0.0, "RPBE": 0.0}, {"member": "β-Mo₂N(001)", "note": "The saddle's mode hardly changes the reacting Mo–I distance, so it's mainly another motion, such as a turn, a slide or an approach to the slab. MoI2* had the program's warning on its electronic state: density in vacuum. On a rigid slab the saddle has no imaginary mode, so its lowest one is left out of the rates. The top has a moment in r²SCAN+rVV10 that differs from rev-vdW-DF2's by over 2 μB, so that energy may include the slab's own magnetism. The top had the program's warning on its electronic state: density in vacuum. ", "rev-vdW-DF2": 0.43, "r²SCAN+rVV10": 0.2, "optB88-vdW": 0.32, "RPBE": 0.13}], "agreement": {"margin": 0.05, "all methods but RPBE": {"on_each_member's_sign": {"agree": 6, "disagree": 0, "too_close_to_tell": 3}, "on_each_pair's_order": {"agree": 26, "disagree": 3, "too_close_to_tell": 7}}, "all methods": {"on_each_member's_sign": {"agree": 6, "disagree": 0, "too_close_to_tell": 3}, "on_each_pair's_order": {"agree": 26, "disagree": 3, "too_close_to_tell": 7}}, "r²SCAN+rVV10 against rev-vdW-DF2": {"on_each_member's_sign": {"agree": 6, "disagree": 0, "too_close_to_tell": 3}, "on_each_pair's_order": {"agree": 26, "disagree": 3, "too_close_to_tell": 7}, "mean_difference": 0.00222, "mean_absolute_difference_as_percent_of_the_mean_size": 26.4, "mean_absolute_difference_in_changes_between_members_as_percent_of_their_mean_size": 44.7}, "optB88-vdW against rev-vdW-DF2": {"on_each_member's_sign": {"agree": 6, "disagree": 0, "too_close_to_tell": 3}, "on_each_pair's_order": {"agree": 30, "disagree": 0, "too_close_to_tell": 6}, "mean_difference": -0.0167, "mean_absolute_difference_as_percent_of_the_mean_size": 9.9, "mean_absolute_difference_in_changes_between_members_as_percent_of_their_mean_size": 16.2}, "RPBE against rev-vdW-DF2": {"on_each_member's_sign": {"agree": 6, "disagree": 0, "too_close_to_tell": 3}, "on_each_pair's_order": {"agree": 28, "disagree": 3, "too_close_to_tell": 5}, "mean_difference": -0.0356, "mean_absolute_difference_as_percent_of_the_mean_size": 21.7, "mean_absolute_difference_in_changes_between_members_as_percent_of_their_mean_size": 39.3}}}]}